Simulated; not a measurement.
{"material": "amorphous SiO₂/largely crystalline HfO₂ with an oxide layer of 75% Rb and 25% Y", "family": "dipole layers between amorphous silica and largely crystalline hafnia", "design": {"dopant": "Rb", "codopant": "Y", "share": 25}, "added_cations_1e14_per_cm2": {"Rb": 5.44, "Y": 1.81}, "method": "Learned potentials made this structure. NEP89 quenched the two films, and PET-MAD relaxed them, and then, with every mass set to 25 u, melted the middle of the stack at 5000 K, held it at 3200 K for 4.5 ps, cooled it to 1400 K in 9 ps and then to 100 K, and relaxed it. r²SCAN at 500 eV (PAW, Γ point, dipole correction) then relaxed it for up to 12 steps, towards 0.12 eV/Å. Atoms tagged 0 stayed where the potentials put them, and those tagged 2 moved as one body. The undoped stacks' and crystalline oxides' values were calculated beforehand in the DFT code, with the same PAW files. A threshold shift is the vacuum step of a blank, which is the same stack with a layer of HfO₂, less this stack's.", "check_against_measurements": "This method missed its check: for six elements, differences between mean shifts were 0.32 V off, where 0.25 was allowed and predicting no change gives 0.44. That supports a large change's direction, and not its size. The other quantities are unchecked. No measured shift was compared for Rb. Measured with Y alone, in other stacks: −0.14 V for 0.1 nm of its oxide, and −0.22 V for 0.7 nm (Zheng et al., IEEE Transactions on Electron Devices, 2022).", "limits": "There is no silicon channel, gate metal or fixed charge, and the layer was put at the interface by hand. The potentials have no explicit long-range electrostatics. PET-MAD's energies favour large dipoles more than r²SCAN's do, so it probably exaggerates differences between layers. The slab's free faces can set its gap. The melt's height is fixed by an assumed volume for each oxide, which the added thickness mostly repeats.", "note": "This is one small glass. Its step scatters from glass to glass by 0.6 to 1.2 V, depending on the layer, so only the mean of many is a prediction. A state's shares are as the DFT code divides it among the atoms, and another division would give other shares.", "zero_of_the_shifts": "The blank only adds HfO₂ to HfO₂, which should shift nothing, yet its vacuum step lies 0.26 ± 0.05 V from that of the stack with no layer, for an unknown cause. So the zero of these shifts is unsure by about that much, and those from the blank were mostly more negative than the measured ones.", "threshold_shift_of_all_cells_V": {"mean": -1.668, "standard_error": 0.107, "cells": 122, "mean_from_the_stack_with_no_layer": -1.406}, "r2SCAN": {"vacuum_step_hafnia_less_silica_eV": -1.66, "slab_gap_eV": 3.261, "highest_filled_state_shares": {"Si": 0.05, "O": 0.94, "Hf": 0.0, "Y": 0.0, "Rb": 0.01}, "lowest_empty_state_shares": {"Si": 0.0, "O": 0.4, "Hf": 0.6, "Y": 0.0, "Rb": 0.0}, "threshold_shift_V": 0.393, "largest_force_left_eV_per_angstrom": 0.069, "dopants": {"Rb": {"effective_coordination_number": 5.16, "oxygen_bond_angstrom": 2.922, "share_of_its_oxygens_on_Si": 0.5, "share_of_its_oxygens_on_Hf": 0.5}, "Y": {"effective_coordination_number": 5.01, "oxygen_bond_angstrom": 2.209, "share_of_its_oxygens_on_Si": 0.2, "share_of_its_oxygens_on_Hf": 0.8}}, "Si_O_Si_bridges": 46, "oxygens_on_one_Si": 4, "O_O_bonds": 0}, "structure_from_the_learned_potentials": {"cell_angstrom": [10.5, 10.5, 29.0], "elements": "Si O Si O O O O O O Si O O Si O O O Si O O O Si O O O Si O O O O O Si O Si Si Si Si Si Si O O O O O Si Si O O O Si O O Si O Si Si O O Si O Si O O O O Si O O O O O Si O O O O Hf O O O O Hf O O Hf O Hf Hf O O O O O Hf O Hf O Hf O Hf Hf Hf O Hf O Hf O Hf O Hf O O Hf O O Hf O Hf O O O O O O Hf Hf Hf Hf O O O O Hf O O O O O O O O O Hf O O O Y O Rb Rb O O Rb Y Rb O Rb Rb O", "tags": "11010110011110111000000011111010111100011100100100101001100110111001000112222112122212121111211211121212221122211211221112111221122222221111221211111111111111", "positions_angstrom": [[7.541, 4.2, 13.047], [8.002, 2.592, 12.734], [9.562, 9.841, 6.309], [10.227, 7.084, 11.286], [8.583, 8.67, 5.701], [0.145, 2.052, 11.261], [2.178, 1.037, 12.329], [3.155, 3.699, 7.864], [9.185, 4.072, 5.605], [2.977, 5.244, 11.225], [1.915, 0.292, 9.739], [0.238, 9.821, 11.441], [7.752, 7.943, 9.516], [2.905, 9.26, 7.597], [3.499, 8.784, 10.384], [5.676, 3.46, 9.613], [2.447, 9.304, 9.23], [1.441, 1.63, 7.3], [7.373, 2.01, 5.784], [2.531, 6.176, 7.314], [7.741, 3.559, 6.235], [5.068, 5.57, 7.594], [2.299, 7.861, 5.374], [6.284, 1.317, 8.055], [1.159, 0.694, 11.159], [1.516, 3.086, 9.591], [9.132, 8.789, 9.62], [3.882, 3.967, 11.594], [7.201, 0.033, 12.216], [8.574, 0.166, 7.326], [6.705, 8.92, 12.156], [7.752, 3.458, 7.891], [3.624, 8.243, 11.953], [6.867, 2.559, 8.945], [5.362, 3.515, 11.219], [7.184, 1.554, 11.733], [7.122, 0.737, 6.799], [2.515, 6.272, 5.697], [0.587, 4.054, 7.32], [2.545, 8.704, 13.066], [5.619, 2.031, 11.81], [3.27, 5.612, 9.683], [2.121, 0.061, 5.396], [1.067, 1.28, 5.731], [9.163, 5.829, 11.052], [4.037, 5.784, 5.22], [10.129, 0.573, 5.397], [1.185, 8.294, 9.454], [3.575, 5.255, 8.149], [0.416, 9.106, 6.821], [6.382, 4.538, 11.944], [7.108, 8.424, 6.4], [8.755, 5.242, 12.531], [5.492, 5.781, 6.034], [1.964, 9.177, 6.271], [6.694, 8.584, 10.53], [5.089, 8.707, 12.495], [1.657, 3.068, 8.036], [7.347, 8.009, 7.96], [0.545, 3.564, 10.746], [8.054, 6.405, 10.025], [6.373, 9.893, 6.241], [3.401, 6.58, 12.026], [9.794, 4.491, 10.338], [10.457, 8.513, 10.475], [0.985, 2.749, 5.022], [1.237, 5.369, 5.149], [7.685, 1.897, 10.202], [6.233, 7.219, 5.768], [6.572, 4.59, 5.708], [0.334, 4.105, 5.719], [7.635, 8.112, 13.127], [0.712, 9.883, 19.489], [2.41, 8.208, 22.158], [0.647, 3.275, 23.973], [4.159, 7.094, 22.444], [5.904, 5.688, 21.959], [0.754, 1.109, 15.391], [3.816, 1.676, 20.299], [7.663, 0.468, 23.909], [5.973, 1.108, 19.616], [4.155, 3.279, 23.971], [0.653, 0.466, 23.915], [4.152, 1.843, 22.446], [1.74, 2.882, 17.699], [0.659, 7.092, 22.451], [0.61, 4.764, 17.221], [7.65, 3.277, 23.969], [7.944, 1.698, 20.3], [7.202, 4.321, 14.573], [0.671, 6.962, 20.346], [3.977, 0.333, 15.369], [9.401, 4.427, 23.546], [9.518, 0.98, 18.27], [6.08, 4.916, 19.858], [2.397, 0.431, 21.961], [9.134, 10.253, 19.851], [0.529, 4.391, 19.586], [9.454, 2.953, 19.319], [2.4, 4.426, 23.546], [2.697, 10.151, 19.942], [5.902, 2.959, 22.151], [0.685, 8.081, 18.292], [4.151, 5.718, 23.912], [0.648, 1.841, 22.444], [4.165, 8.526, 23.973], [9.291, 6.219, 19.765], [8.173, 4.476, 19.745], [5.904, 4.428, 23.54], [7.658, 8.527, 23.97], [5.909, 8.211, 22.149], [2.593, 6.264, 19.796], [9.874, 6.332, 17.817], [9.402, 5.687, 21.965], [2.286, 2.99, 19.598], [4.649, 9.91, 19.432], [9.412, 9.679, 23.542], [9.412, 8.209, 22.157], [0.85, 9.282, 16.74], [2.698, 0.489, 18.091], [7.488, 6.883, 20.371], [0.663, 8.524, 23.978], [5.965, 5.934, 18.264], [4.472, 10.266, 17.148], [0.832, 0.79, 17.275], [7.654, 1.843, 22.44], [5.911, 9.676, 23.541], [9.532, 3.461, 17.428], [2.593, 8.295, 19.139], [5.906, 0.434, 21.959], [7.65, 5.72, 23.918], [7.658, 7.094, 22.445], [4.155, 0.468, 23.914], [2.4, 2.955, 22.161], [9.407, 0.434, 21.954], [2.395, 5.683, 21.963], [1.955, 6.25, 17.892], [3.564, 4.498, 19.643], [4.378, 6.938, 20.39], [5.894, 3.093, 19.243], [0.653, 5.716, 23.923], [2.41, 9.677, 23.546], [7.218, 9.875, 19.551], [9.401, 2.961, 22.152], [0.65, 1.915, 20.322], [2.3, 0.057, 14.167], [9.297, 8.338, 19.122], [7.964, 1.609, 15.638], [0.229, 3.279, 13.898], [5.285, 8.518, 17.054], [0.971, 5.234, 15.437], [7.291, 6.849, 15.725], [5.92, 8.068, 19.129], [3.321, 6.85, 15.378], [1.482, 4.634, 11.611], [10.271, 7.556, 14.019], [5.09, 3.601, 16.626], [5.892, 1.021, 17.609]]}, "structure_after_r2SCAN": {"cell_angstrom": [10.5, 10.5, 29.0], "elements": "Si O Si O O O O O O Si O O Si O O O Si O O O Si O O O Si O O O O O Si O Si Si Si Si Si Si O O O O O Si Si O O O Si O O Si O Si Si O O Si O Si O O O O Si O O O O O Si O O O O Hf O O O O Hf O O Hf O Hf Hf O O O O O Hf O Hf O Hf O Hf Hf Hf O Hf O Hf O Hf O Hf O O Hf O O Hf O Hf O O O O O O Hf Hf Hf Hf O O O O Hf O O O O O O O O O Hf O O O Y O Rb Rb O O Rb Y Rb O Rb Rb O", "tags": "11010110011110111000000011111010111100011100100100101001100110111001000112222112122212121111211211121212221122211211221112111221122222221111221211111111111111", "positions_angstrom": [[7.72, 4.15, 13.034], [8.114, 2.546, 12.696], [9.562, 9.841, 6.309], [10.294, 7.079, 11.239], [8.583, 8.67, 5.701], [0.227, 2.057, 11.325], [2.289, 1.003, 12.326], [3.155, 3.699, 7.864], [9.185, 4.072, 5.605], [3.038, 5.241, 11.229], [1.96, 0.297, 9.754], [0.283, 9.82, 11.439], [7.786, 7.932, 9.5], [2.905, 9.26, 7.597], [3.566, 8.781, 10.331], [5.734, 3.469, 9.664], [2.477, 9.321, 9.223], [1.441, 1.63, 7.3], [7.373, 2.01, 5.784], [2.531, 6.176, 7.314], [7.741, 3.559, 6.235], [5.068, 5.57, 7.594], [2.299, 7.861, 5.374], [6.284, 1.317, 8.055], [1.227, 0.683, 11.197], [1.539, 3.055, 9.589], [9.153, 8.796, 9.623], [3.968, 3.995, 11.643], [7.273, -0.009, 12.162], [8.574, 0.166, 7.326], [6.777, 8.89, 12.102], [7.752, 3.458, 7.891], [3.701, 8.253, 11.888], [6.884, 2.551, 8.948], [5.442, 3.513, 11.273], [7.256, 1.521, 11.719], [7.122, 0.737, 6.799], [2.515, 6.272, 5.697], [0.587, 4.054, 7.32], [2.655, 8.742, 13.011], [5.695, 2.017, 11.841], [3.303, 5.596, 9.685], [2.121, 0.061, 5.396], [1.067, 1.28, 5.731], [9.243, 5.825, 11.004], [4.037, 5.784, 5.22], [10.129, 0.573, 5.397], [1.218, 8.314, 9.443], [3.575, 5.255, 8.149], [0.416, 9.106, 6.821], [6.464, 4.504, 12.046], [7.108, 8.424, 6.4], [8.889, 5.204, 12.479], [5.492, 5.781, 6.034], [1.964, 9.177, 6.271], [6.696, 8.56, 10.482], [5.159, 8.7, 12.474], [1.657, 3.068, 8.036], [7.347, 8.009, 7.96], [0.595, 3.552, 10.752], [8.112, 6.396, 9.998], [6.373, 9.893, 6.241], [3.463, 6.599, 11.994], [9.87, 4.487, 10.283], [10.49, 8.529, 10.463], [0.985, 2.749, 5.022], [1.237, 5.369, 5.149], [7.723, 1.876, 10.18], [6.233, 7.219, 5.768], [6.572, 4.59, 5.708], [0.334, 4.105, 5.719], [7.721, 8.027, 13.003], [1.675, 10.06, 19.263], [3.413, 8.404, 21.941], [1.65, 3.471, 23.756], [5.162, 7.29, 22.228], [6.907, 5.884, 21.742], [1.454, 1.363, 15.326], [4.852, 1.887, 20.116], [8.666, 0.664, 23.693], [6.925, 1.302, 19.385], [5.158, 3.475, 23.755], [1.656, 0.662, 23.699], [5.155, 2.039, 22.23], [2.725, 3.088, 17.472], [1.662, 7.288, 22.235], [1.602, 4.936, 17.011], [8.653, 3.473, 23.752], [8.922, 1.896, 20.106], [7.556, 4.298, 14.589], [1.672, 7.172, 20.115], [4.599, 0.335, 15.237], [10.404, 4.623, 23.33], [10.455, 1.182, 18.105], [7.084, 5.098, 19.64], [3.4, 0.627, 21.745], [10.103, 10.432, 19.653], [1.55, 4.556, 19.394], [10.43, 3.167, 19.163], [3.403, 4.622, 23.33], [3.655, 10.314, 19.775], [6.905, 3.155, 21.935], [1.676, 8.276, 18.045], [5.154, 5.914, 23.696], [1.651, 2.037, 22.228], [5.168, 8.723, 23.756], [10.282, 6.45, 19.546], [9.174, 4.7, 19.547], [6.906, 4.624, 23.324], [8.661, 8.723, 23.754], [6.912, 8.407, 21.933], [3.586, 6.452, 19.558], [10.884, 6.524, 17.604], [10.404, 5.883, 21.749], [3.29, 3.147, 19.381], [5.597, 10.076, 19.265], [10.414, 9.876, 23.326], [10.415, 8.405, 21.941], [1.912, 9.526, 16.524], [3.64, 0.788, 18.019], [8.483, 7.104, 20.164], [1.666, 8.72, 23.762], [6.948, 6.123, 18.07], [5.292, 10.38, 16.976], [1.762, 1.048, 17.168], [8.657, 2.039, 22.224], [6.914, 9.872, 23.325], [10.519, 3.65, 17.269], [3.578, 8.494, 18.878], [6.909, 0.63, 21.742], [8.652, 5.916, 23.702], [8.661, 7.29, 22.229], [5.158, 0.664, 23.698], [3.403, 3.151, 21.944], [10.41, 0.63, 21.738], [3.398, 5.879, 21.746], [2.95, 6.428, 17.648], [4.539, 4.676, 19.399], [5.359, 7.132, 20.176], [6.917, 3.281, 18.998], [1.656, 5.912, 23.707], [3.413, 9.873, 23.33], [8.19, 10.094, 19.279], [10.404, 3.158, 21.936], [1.653, 2.08, 20.105], [2.811, 0.095, 14.152], [10.274, 8.534, 18.878], [8.717, 1.756, 15.674], [0.544, 3.393, 13.933], [6.211, 8.69, 16.875], [1.856, 5.311, 15.193], [7.954, 6.892, 15.52], [6.902, 8.263, 18.92], [4.25, 7.012, 15.011], [1.543, 4.636, 11.596], [10.92, 7.361, 13.885], [5.655, 3.75, 16.506], [6.677, 1.188, 17.386]]}, "run_times": ["melt and quench of 2 cells with the learned potential PET-MAD, 64 runs (158 atoms): 3,027 to 5,849 s each on 4 vCPUs (AMD EPYC).", "r²SCAN relaxation, 123 runs (158 atoms): 144 to 1,060 s each on 16 vCPUs (AMD EPYC, Intel Xeon).", "HSE06 single point, 4 runs (158 atoms): 428 to 952 s each on 16 vCPUs (AMD EPYC, Intel Xeon)."]}